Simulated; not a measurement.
{"formula": "MoO3", "space_group": "Pna2_1", "property": "quasiparticle band gap", "method": {"name": "G₀W₀ from r²SCAN, without phonons or spin–orbit coupling, but for the values that name the coupling", "program": "dft", "known_error": "In our tests on 47 oxides of early transition metals, G₀W₀ from r²SCAN was nearly always too wide: by 0.3 eV on average against ten band gaps, and by 1.2 against 37 edges of absorption. With Ti, V or Cr that is probably partly because our basis is incomplete."}, "notes": ["For the gap with spin–orbit coupling, each band edge is moved as the coupling moves it in r²SCAN.", "Excitons absorb light below this gap: by some tens of meV in a covalent semiconductor, by up to several tenths of an eV in an oxide, and by 1 to 4 eV where molecular ions or separate groups, such as NO₂⁻ or VO₄³⁻, hold them.", "The DFT code gives the quasiparticle levels, and our own scripts extrapolate them in plane waves and k-points and interpolate them onto a denser mesh of k-points.", "Coordinates of k are in the reciprocal axes of the conventional cell."], "caution": "Some of these results are doubtful; see the notes after them.", "structure": {"cell": {"a": 5.587, "b": 5.423, "c": 7.163}, "sites": [["Mo", "4a", 0.0834, 0.006, 0], ["O", "4a", 0.0083, 0.9309, 0.2479], ["O", "4a", 0.1987, 0.2867, 0.4594], ["O", "4a", 0.2488, 0.271, 0.0362]], "relaxed_in": "r²SCAN", "starting_structure": "a calculated one from the Materials Project"}, "values": {"band_gap_eV": 3.38, "gap_type": "indirect, but nearly direct", "valence_top_at": "Γ", "conduction_bottom_at": "near k = (0.5, 0.5, 0.12)", "least_direct_gap_eV": 3.44, "least_direct_gap_at": "Γ", "numerical_error_eV": 0.06, "quasiparticle_weight_at_valence_top": 0.72, "quasiparticle_weight_at_conduction_bottom": 0.77, "gap_between_the_same_states_in_r²SCAN_eV": 2.19, "gap_between_the_same_states_with_bare_exchange_eV": 11.6, "band_gap_with_spin_orbit_eV": 3.37, "least_direct_gap_with_spin_orbit_eV": 3.41}, "measured": ["Measured on MoO3 (Pnma): band gap 2.8 eV (powder, diffuse reflectance).", "Measured on MoO3 (orthorhombic alpha-MoO3, Pnma): band gap 3.2 eV.", "Measured on MoO3 (α, orthorhombic): band gap 3.0 eV (bulk, approximate value).", "Measured on MoO3 (orthorhombic alpha-MoO3, Pnma): smallest direct gap 3.2 eV (nanostructure, diffuse reflectance spectroscopy)."], "ground_state": {"method": "r²SCAN", "program": "dft", "energy_above_hull_meV_per_atom": 0, "band_gap_eV": 2.19, "magnetic_order": "none"}, "notes_on_the_results": {"notes": ["Other k-points, in another valley or along a flat band, lie so near an edge in energy that whether the gap is direct is too close to tell. Taken at face value, the valence band is 0.05 eV lower at the zone-boundary point k = (0.5, 0.5, 0) than at Γ.", "On 32 k-points, with the screening and the empty bands cut off at 100 eV, G₀W₀'s gap is an unconverged 3.24 eV. Extrapolating the mesh, from 16 and 32 points, changes that by 0.00 eV. Extrapolating the basis, by runs with harder PAW files and cutoffs of up to 260 eV on a coarser mesh, and by a remainder that is fitted to higher cutoffs in small cells, changes it by +0.14 eV. An edge lies between the mesh's points, where the correction is interpolated. The numerical error is about ±0.06 eV, mostly from the basis.", "Spin–orbit coupling changes r²SCAN's gap by under 0.02 eV.", "The remaining notes are on the crystal's structure and ground state.", "The crystal's relaxation began in space group Pc with 16 atoms in the primitive cell, and ended within 0.03 Å of the higher symmetry of space group Pna2_1."]}, "run_times": {"this_property": ["G₀W₀@r²SCAN quasiparticle energies with their ground state, 4 runs (16 atoms): from 16 s (2 k-points, 557 bands, 100 eV screening cutoff) to 3.5 min (16 k-points, 557 bands, 100 eV screening cutoff) on 4 vCPUs (Intel Xeon), summing to 5.1 min.", "G₀W₀@r²SCAN quasiparticle energies with their ground state, 2 runs (16 atoms): 20 s (2 k-points, 2,130 bands, 260 eV screening cutoff) and 46 s (32 k-points, 557 bands, 100 eV screening cutoff) on 16 vCPUs (AMD EPYC).", "r²SCAN single point with band energies, 2 runs (16 atoms, 48 k-points): 14 s (bands at 1 k-point) and 15 s (bands at 7 k-points) on 4 vCPUs (Intel Xeon).", "r²SCAN+SOC single point with band energies (16 atoms, 48 k-points, with a search for the band edges over many further k-points): 10 s on 16 vCPUs (AMD EPYC).", "Together these used 42 vCPU-minutes."]}}